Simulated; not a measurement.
{"formula": "Sc10Sb3Te3", "space_group": "P-62m", "property": "magnetic moments under pressure", "method": {"name": "r²SCAN, from cells of slightly less and more volume with the shape and atoms relaxed, at 0 K", "program": "dft", "known_error": "In our tests of r²SCAN on three strongly magnetic metals, the net moment's fall with pressure was within 12% of the measured one in two of them, but three times too small in YFe₂, and in 29 crystals whose d ln m/d ln V was 1 or more, another meta-GGA found no magnetic order in half, and typically differed by a factor of two in the rest."}, "notes": ["The values leave out spin–orbit coupling.", "The remaining notes are on the crystal's structure and ground state.", "r²SCAN can give a metal moments that are too large, or that the real one lacks, and can choose the wrong order."], "values": {"log_moment_slope_with_log_volume": 1.15, "hydrostatic_bulk_modulus_GPa": 76.9}, "structure": {"cell": {"a": 8.495, "c": 5.839}, "sites": [["Sc", "3f", 0.2522, 0, 0], ["Sc", "3g", 0.7471, 0, 0.5], ["Sc", "4h", "1/3", "2/3", 0.2513], ["Sb", "3f", 0.6163, 0, 0], ["Te", "3g", 0.3823, 0, 0.5]], "relaxed_in": "r²SCAN", "starting_structure": "a calculated one from the Alexandria database"}, "ground_state": {"method": "r²SCAN", "program": "dft", "energy_above_hull_meV_per_atom": 64, "magnetic_order": "antiferromagnetic"}, "notes_on_the_results": {"notes": ["With 2% less and more volume (steps of 0.02 in ln V), and the shape and atoms relaxed, in the same magnetic order, the pressure changes by +1.60 and −1.47 GPa, which is a bulk modulus of 76.9 GPa. Each 1% of volume changes a by 0.31% and c by 0.38%.", "The integral of the spin density's size, which is 0.12 μB per atom, changes by −2.25% when squeezed and by +2.33% when stretched, so d ln m/d ln V is 1.15."]}, "run_times": {"this_property": ["r²SCAN relaxation in a fixed cell, 5 runs (32 atoms, 180 k-points, spin-polarised): from 79 s (1 step) to 3.5 min (4 steps) on 16 vCPUs (AMD EPYC), summing to 12 min."]}}